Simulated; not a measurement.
{"formula": "CuSn(BO3)2", "space_group": "P-1", "property": "Bader charges", "method": {"name": "r²SCAN+U (U = 3 eV on Cu), with Bader's analysis of the density", "program": "our DFT code", "known_error": "In our tests on over 100 crystals, our DFT code's and VASP's mean charges of an element differed by 0.01 e in the median, and by about 0.3 e at most, in perchlorates, where our DFT code's match a calculation with all the electrons."}, "notes": ["A Bader charge is not an oxidation state: in a salt it's usually smaller, and in an alloy it also counts how the atoms share the space.", "Our own script averages the atoms' charges, and gives any maximum of the density on a bond between two like atoms of a non-metal or metalloid to those atoms.", "The values leave out spin–orbit coupling.", "The remaining notes are on the crystal's structure and ground state.", "In our tests on ten oxides and oxychlorides of divalent Cu, the gap in r²SCAN with a U missed measured ones by 0.4 eV on average, and was from 1.0 too narrow to 0.4 too wide.", "r²SCAN+U can choose the wrong magnetic order, or give one to a crystal that really has none.", "With a U, an order of the d orbitals can distort a crystal far more than it really does."], "values": {"mean_charges_e": {"Cu": 1.34, "Sn": 2.65, "B": 2.42, "O": -1.47}, "mean_basin_volumes_Å3": {"Cu": 9.2, "Sn": 9.7, "B": 1.5, "O": 12.5}}, "structure": {"cell": {"a": 4.665, "b": 4.695, "c": 5.515, "alpha": 89.08, "beta": 67.24, "gamma": 62.21}, "sites": [["Cu", "1a", 0, 0, 0], ["Sn", "1g", 0, 0.5, 0.5], ["B", "2i", 0.4792, 0.7734, 0.2541], ["O", "2i", 0.1997, 0.0602, 0.2467], ["O", "2i", 0.2213, 0.2301, 0.7488], ["O", "2i", 0.462, 0.4919, 0.2674]], "relaxed_in": "r²SCAN+U (U = 3 eV on Cu)", "starting_structure": "a calculated one from the Open Quantum Materials Database"}, "ground_state": {"method": "r²SCAN+U", "program": "our DFT code", "energy_above_hull_meV_per_atom": 42, "magnetic_order": "antiferromagnetic"}, "notes_on_the_results": {"notes": ["The remaining notes are on the crystal's structure and ground state.", "The crystal's relaxation began in space group R-3 with 10 atoms in the primitive cell, and didn't keep that symmetry."]}, "run_times": {"this_property": ["Our DFT code, r²SCAN+U single point with Bader charges (20 atoms, 216 k-points, spin-polarised): 48 s on 16 vCPUs (AMD EPYC)."]}}